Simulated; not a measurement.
{"material": "amorphous Sm₀.₉Sc₀.₁O₁.₅ on 4H-SiC", "family": "amorphous insulators on GaN and silicon carbide", "design": {"channel": "4H-SiC", "host": "Sm", "guest": "Sc", "share": 0.1, "nitrogen": 0}, "what": "one periodic stack of amorphous Sm₀.₉Sc₀.₁O₁.₅ and 4H-SiC(0001), with two interfaces", "formula": "Sc4Sm32C120H24O66Si120", "method": "Quenched from the melt with the learned potential PET-MAD, and partly relaxed in r²SCAN (our DFT code) with the channel's inner planes held. The barriers use this stack's line-up, HSE06 edges for the channel, and dielectric-dependent PBE0 edges for the vibrating glass. The channel is two mirrored halves, whose backs are capped with hydrogen and face each other across a gap.", "check_against_measurements": {"summary": "Barriers for holes were compared with 18 photoemission values from three groups, mostly of simple oxides on GaN. A change of insulator within one group's values was 0.63 eV off, against 1.03 eV for predicting no change, but among the metal oxides alone it was hardly better than predicting no change. Barriers for electrons failed the same check (1.6 eV off, no better than no change), and oxynitrides, the interface's own dipole and the other properties are unchecked.", "properties": {"barrier for holes": {"bar": "missed, with an error in a change of 0.63 eV, where 0.5 was allowed and predicting no change gives 1.03", "least_change_taken_as_resolved": "0.65 eV"}}, "failed": {"barrier for electrons": "an error in a change of 1.63 eV, against a bar of 0.50 and 1.60 for predicting no change"}}, "known_limit": "Against 12 measured cases on GaN and SiC, ten of this method's conduction edges were within about 0.8 eV, as often high as low. MgO's was about 3 eV too low, and that of an oxide of Al and Ti 1.5 eV too high. So a change in the barrier for electrons between insulators was no better than predicting none. Where our DFT code holds a lanthanide's 4f shell in the core, it uses pslibrary's PAW files with an added f projector. That projector was set by agreement with VASP, so a repeat in VASP isn't wholly independent.", "caveats": ["The learned potential treated Sm as Y. DFT has Sm with its 4f shell in the core, so the edges leave out any 4f levels.", "By our own rule, a cell is partly crystallised if its cations' strongest Bragg peak is over half a perfect crystal's. Glassy ones have 0.15 to 0.4 of it, and some lie between.", "The hybrid's gaps of these glasses can miss those of real films by about 2 eV either way. Silica's is 9.9 eV against a measured 8.9 (Afanas'ev and Stesmans, 2000), and MgO's barriers on GaN are 2.3 eV for holes and 0.1 for electrons, against a measured 1.2 and 2.8 (Supardan and colleagues, 2019)."], "caution": "Some of these results are doubtful; see the notes after them.", "quench_ps": 13.8, "partly_crystallised": false, "strongest_bragg_peak_of_the_cations": 0.323, "barriers_ev": {"electrons": -0.093, "holes": 2.071}, "r2scan_gap_at_one_k_point_ev": 1.532, "largest_force_left_ev_angstrom": 0.123, "structure_from_learned_potential": {"lattice_angstrom": [[9.228, 5.328, 0.0], [-9.228, 5.328, 0.0], [0.0, 0.0, 44.8]], "sites_fractional": [["Si", 0.0003, 0.504, 0.6124], ["Si", 0.1721, 0.8415, 0.6108], ["Si", 0.9998, 0.0028, 0.6125], ["Si", 0.1678, 0.3379, 0.6128], ["Si", 0.3316, 0.6696, 0.611], ["Si", 0.3359, 0.1728, 0.6123], ["Si", 0.4947, 0.5022, 0.6122], ["Si", 0.6657, 0.8361, 0.6034], ["Si", 0.5014, 0.0055, 0.6131], ["Si", 0.6688, 0.3419, 0.612], ["Si", 0.8393, 0.6745, 0.6135], ["Si", 0.8307, 0.1732, 0.6138], ["C", 0.1657, 0.6704, 0.5974], ["C", 0.338, 0.0071, 0.5975], ["C", 0.1667, 0.1697, 0.5986], ["C", 0.3317, 0.5028, 0.5971], ["C", 0.4998, 0.8382, 0.5975], ["C", 0.5008, 0.3388, 0.5978], ["C", 0.6677, 0.6686, 0.5988], ["C", 0.8331, 0.0056, 0.5985], ["C", 0.6665, 0.1716, 0.5984], ["C", 0.8356, 0.5068, 0.598], ["C", 0.0019, 0.8386, 0.5978], ["C", 0.9994, 0.3355, 0.5989], ["Si", 0.1657, 0.6665, 0.5555], ["Si", 0.3345, 0.0018, 0.5556], ["Si", 0.167, 0.1672, 0.556], ["Si", 0.3322, 0.4995, 0.5555], ["Si", 0.4993, 0.8343, 0.5547], ["Si", 0.4997, 0.3337, 0.5558], ["Si", 0.6669, 0.6659, 0.5552], ["Si", 0.834, 0.002, 0.5551], ["Si", 0.6665, 0.1679, 0.556], ["Si", 0.8341, 0.5014, 0.5559], ["Si", 0.0006, 0.834, 0.5557], ["Si", 0.9998, 0.3339, 0.5562], ["C", 0.1667, 0.5, 0.5416], ["C", 0.3333, 0.8333, 0.5416], ["C", 0.1667, 1.0, 0.5416], ["C", 0.3333, 0.3333, 0.5416], ["C", 0.5, 0.6667, 0.5416], ["C", 0.5, 0.1667, 0.5416], ["C", 0.6667, 0.5, 0.5416], ["C", 0.8333, 0.8333, 0.5416], ["C", 0.6667, 1.0, 0.5416], ["C", 0.8333, 0.3333, 0.5416], ["C", 0.0, 0.6667, 0.5416], ["C", 0.0, 0.1667, 0.5416], ["Si", 0.1667, 0.5, 0.4993], ["Si", 0.3333, 0.8333, 0.4993], ["Si", 0.1667, 1.0, 0.4993], ["Si", 0.3333, 0.3333, 0.4993], ["Si", 0.5, 0.6667, 0.4993], ["Si", 0.5, 0.1667, 0.4993], ["Si", 0.6667, 0.5, 0.4993], ["Si", 0.8333, 0.8333, 0.4993], ["Si", 0.6667, 1.0, 0.4993], ["Si", 0.8333, 0.3333, 0.4993], ["Si", 0.0, 0.6667, 0.4993], ["Si", 0.0, 0.1667, 0.4993], ["C", 0.1667, 0.6667, 0.4852], ["C", 0.3333, 0.0, 0.4852], ["C", 0.1667, 0.1667, 0.4852], ["C", 0.3333, 0.5, 0.4852], ["C", 0.5, 0.8333, 0.4852], ["C", 0.5, 0.3333, 0.4852], ["C", 0.6667, 0.6667, 0.4852], ["C", 0.8333, 0.0, 0.4852], ["C", 0.6667, 0.1667, 0.4852], ["C", 0.8333, 0.5, 0.4852], ["C", 0.0, 0.8333, 0.4852], ["C", 0.0, 0.3333, 0.4852], ["Si", 0.1667, 0.6667, 0.4431], ["Si", 0.3333, 0.0, 0.4431], ["Si", 0.1667, 0.1667, 0.4431], ["Si", 0.3333, 0.5, 0.4431], ["Si", 0.5, 0.8333, 0.4431], ["Si", 0.5, 0.3333, 0.4431], ["Si", 0.6667, 0.6667, 0.4431], ["Si", 0.8333, 0.0, 0.4431], ["Si", 0.6667, 0.1667, 0.4431], ["Si", 0.8333, 0.5, 0.4431], ["Si", 0.0, 0.8333, 0.4431], ["Si", 0.0, 0.3333, 0.4431], ["C", 1.0, 0.5, 0.4292], ["C", 0.1667, 0.8333, 0.4292], ["C", 0.0, 0.0, 0.4292], ["C", 0.1667, 0.3333, 0.4292], ["C", 0.3333, 0.6667, 0.4292], ["C", 0.3333, 0.1667, 0.4292], ["C", 0.5, 0.5, 0.4292], ["C", 0.6667, 0.8333, 0.4292], ["C", 0.5, 1.0, 0.4292], ["C", 0.6667, 0.3333, 0.4292], ["C", 0.8333, 0.6667, 0.4292], ["C", 0.8333, 0.1667, 0.4292], ["Si", 1.0, 0.5, 0.3869], ["Si", 0.1667, 0.8333, 0.3869], ["Si", 0.0, 0.0, 0.3869], ["Si", 0.1667, 0.3333, 0.3869], ["Si", 0.3333, 0.6667, 0.3869], ["Si", 0.3333, 0.1667, 0.3869], ["Si", 0.5, 0.5, 0.3869], ["Si", 0.6667, 0.8333, 0.3869], ["Si", 0.5, 1.0, 0.3869], ["Si", 0.6667, 0.3333, 0.3869], ["Si", 0.8333, 0.6667, 0.3869], ["Si", 0.8333, 0.1667, 0.3869], ["C", 0.1667, 0.6667, 0.3728], ["C", 0.3333, 0.0, 0.3728], ["C", 0.1667, 0.1667, 0.3728], ["C", 0.3333, 0.5, 0.3728], ["C", 0.5, 0.8333, 0.3728], ["C", 0.5, 0.3333, 0.3728], ["C", 0.6667, 0.6667, 0.3728], ["C", 0.8333, 0.0, 0.3728], ["C", 0.6667, 0.1667, 0.3728], ["C", 0.8333, 0.5, 0.3728], ["C", 0.0, 0.8333, 0.3728], ["C", 0.0, 0.3333, 0.3728], ["H", 0.1667, 0.6667, 0.3489], ["H", 0.3333, 0.0, 0.3489], ["H", 0.1667, 0.1667, 0.3489], ["H", 0.3333, 0.5, 0.3489], ["H", 0.5, 0.8333, 0.3489], ["H", 0.5, 0.3333, 0.3489], ["H", 0.6667, 0.6667, 0.3489], ["H", 0.8333, 0.0, 0.3489], ["H", 0.6667, 0.1667, 0.3489], ["H", 0.8333, 0.5, 0.3489], ["H", 0.0, 0.8333, 0.3489], ["H", 0.0, 0.3333, 0.3489], ["Si", 0.0034, 0.5016, 0.9984], ["Si", 0.1696, 0.8334, 0.9994], ["Si", 0.0007, 0.9995, 0.9987], ["Si", 0.1658, 0.3306, 0.0], ["Si", 0.332, 0.6616, 0.0008], ["Si", 0.3351, 0.1669, 0.0001], ["Si", 0.4986, 0.4981, 0.9994], ["Si", 0.6683, 0.8333, 0.9992], ["Si", 0.4991, 0.9978, 0.0007], ["Si", 0.6648, 0.3318, 0.9992], ["Si", 0.8355, 0.6695, 0.9999], ["Si", 0.8324, 0.168, 0.9984], ["C", 0.1672, 0.6662, 0.0139], ["C", 0.334, 0.0, 0.0142], ["C", 0.1663, 0.1644, 0.0136], ["C", 0.3324, 0.4963, 0.0144], ["C", 0.5007, 0.831, 0.0137], ["C", 0.5006, 0.3333, 0.014], ["C", 0.6669, 0.6665, 0.0135], ["C", 0.8344, 0.001, 0.0127], ["C", 0.6664, 0.1664, 0.0137], ["C", 0.8343, 0.5, 0.0125], ["C", 0.002, 0.8346, 0.0136], ["C", 0.9995, 0.3334, 0.0132], ["Si", 0.1664, 0.6664, 0.056], ["Si", 0.3333, 0.0, 0.0562], ["Si", 0.1663, 0.166, 0.056], ["Si", 0.3331, 0.4991, 0.0563], ["Si", 0.5003, 0.8329, 0.0561], ["Si", 0.5002, 0.3334, 0.0561], ["Si", 0.6667, 0.6668, 0.0559], ["Si", 0.8336, 0.0003, 0.0556], ["Si", 0.6668, 0.1668, 0.0559], ["Si", 0.8336, 0.4999, 0.0556], ["Si", 0.0004, 0.8338, 0.0559], ["Si", 0.9997, 0.3334, 0.0557], ["C", 0.1667, 0.5, 0.0701], ["C", 0.3333, 0.8333, 0.0701], ["C", 0.1667, 1.0, 0.0701], ["C", 0.3333, 0.3333, 0.0701], ["C", 0.5, 0.6667, 0.0701], ["C", 0.5, 0.1667, 0.0701], ["C", 0.6667, 0.5, 0.0701], ["C", 0.8333, 0.8333, 0.0701], ["C", 0.6667, 1.0, 0.0701], ["C", 0.8333, 0.3333, 0.0701], ["C", 0.0, 0.6667, 0.0701], ["C", 0.0, 0.1667, 0.0701], ["Si", 0.1667, 0.5, 0.1124], ["Si", 0.3333, 0.8333, 0.1124], ["Si", 0.1667, 1.0, 0.1124], ["Si", 0.3333, 0.3333, 0.1124], ["Si", 0.5, 0.6667, 0.1124], ["Si", 0.5, 0.1667, 0.1124], ["Si", 0.6667, 0.5, 0.1124], ["Si", 0.8333, 0.8333, 0.1124], ["Si", 0.6667, 1.0, 0.1124], ["Si", 0.8333, 0.3333, 0.1124], ["Si", 0.0, 0.6667, 0.1124], ["Si", 0.0, 0.1667, 0.1124], ["C", 0.1667, 0.6667, 0.1265], ["C", 0.3333, 0.0, 0.1265], ["C", 0.1667, 0.1667, 0.1265], ["C", 0.3333, 0.5, 0.1265], ["C", 0.5, 0.8333, 0.1265], ["C", 0.5, 0.3333, 0.1265], ["C", 0.6667, 0.6667, 0.1265], ["C", 0.8333, 0.0, 0.1265], ["C", 0.6667, 0.1667, 0.1265], ["C", 0.8333, 0.5, 0.1265], ["C", 0.0, 0.8333, 0.1265], ["C", 0.0, 0.3333, 0.1265], ["Si", 0.1667, 0.6667, 0.1686], ["Si", 0.3333, 0.0, 0.1686], ["Si", 0.1667, 0.1667, 0.1686], ["Si", 0.3333, 0.5, 0.1686], ["Si", 0.5, 0.8333, 0.1686], ["Si", 0.5, 0.3333, 0.1686], ["Si", 0.6667, 0.6667, 0.1686], ["Si", 0.8333, 0.0, 0.1686], ["Si", 0.6667, 0.1667, 0.1686], ["Si", 0.8333, 0.5, 0.1686], ["Si", 0.0, 0.8333, 0.1686], ["Si", 0.0, 0.3333, 0.1686], ["C", 1.0, 0.5, 0.1825], ["C", 0.1667, 0.8333, 0.1825], ["C", 0.0, 0.0, 0.1825], ["C", 0.1667, 0.3333, 0.1825], ["C", 0.3333, 0.6667, 0.1825], ["C", 0.3333, 0.1667, 0.1825], ["C", 0.5, 0.5, 0.1825], ["C", 0.6667, 0.8333, 0.1825], ["C", 0.5, 1.0, 0.1825], ["C", 0.6667, 0.3333, 0.1825], ["C", 0.8333, 0.6667, 0.1825], ["C", 0.8333, 0.1667, 0.1825], ["Si", 1.0, 0.5, 0.2248], ["Si", 0.1667, 0.8333, 0.2248], ["Si", 0.0, 0.0, 0.2248], ["Si", 0.1667, 0.3333, 0.2248], ["Si", 0.3333, 0.6667, 0.2248], ["Si", 0.3333, 0.1667, 0.2248], ["Si", 0.5, 0.5, 0.2248], ["Si", 0.6667, 0.8333, 0.2248], ["Si", 0.5, 1.0, 0.2248], ["Si", 0.6667, 0.3333, 0.2248], ["Si", 0.8333, 0.6667, 0.2248], ["Si", 0.8333, 0.1667, 0.2248], ["C", 0.1667, 0.6667, 0.2389], ["C", 0.3333, 0.0, 0.2389], ["C", 0.1667, 0.1667, 0.2389], ["C", 0.3333, 0.5, 0.2389], ["C", 0.5, 0.8333, 0.2389], ["C", 0.5, 0.3333, 0.2389], ["C", 0.6667, 0.6667, 0.2389], ["C", 0.8333, 0.0, 0.2389], ["C", 0.6667, 0.1667, 0.2389], ["C", 0.8333, 0.5, 0.2389], ["C", 0.0, 0.8333, 0.2389], ["C", 0.0, 0.3333, 0.2389], ["H", 0.1667, 0.6667, 0.2628], ["H", 0.3333, 0.0, 0.2628], ["H", 0.1667, 0.1667, 0.2628], ["H", 0.3333, 0.5, 0.2628], ["H", 0.5, 0.8333, 0.2628], ["H", 0.5, 0.3333, 0.2628], ["H", 0.6667, 0.6667, 0.2628], ["H", 0.8333, 0.0, 0.2628], ["H", 0.6667, 0.1667, 0.2628], ["H", 0.8333, 0.5, 0.2628], ["H", 0.0, 0.8333, 0.2628], ["H", 0.0, 0.3333, 0.2628], ["O", 0.8433, 0.5394, 0.7034], ["O", 0.1033, 0.1339, 0.7516], ["O", 0.3352, 0.6786, 0.6462], ["Sm", 0.0259, 0.8239, 0.9313], ["Sm", 0.4755, 0.8181, 0.9341], ["O", 0.0238, 0.2798, 0.7902], ["O", 0.3295, 0.209, 0.7073], ["O", 0.7672, 0.0748, 0.8519], ["O", 0.3928, 0.1737, 0.8403], ["O", 0.588, 0.4689, 0.8425], ["O", 0.608, 0.2, 0.7984], ["O", 0.6461, 0.7817, 0.9052], ["O", 0.0601, 0.7897, 0.7582], ["Sm", 0.6607, 0.6173, 0.932], ["O", 0.8142, 0.2777, 0.7437], ["O", 0.1655, 0.3244, 0.9634], ["O", 0.6283, 0.8005, 0.6853], ["O", 0.0918, 0.9265, 0.6981], ["Sm", 0.6009, 0.8613, 0.8633], ["Sm", 0.1193, 0.1652, 0.683], ["O", 0.8398, 0.5669, 0.8025], ["Sm", 0.8237, 0.3466, 0.6826], ["Sm", 0.5252, 0.3781, 0.681], ["O", 0.8192, 0.1748, 0.6501], ["O", 0.2914, 0.3828, 0.9031], ["Sm", 0.8211, 0.0219, 0.9281], ["O", 0.4929, 0.9898, 0.9642], ["O", 0.5856, 0.4153, 0.7592], ["Sm", 0.8141, 0.5496, 0.8562], ["Sm", 0.5725, 0.7387, 0.7334], ["Sm", 0.9784, 0.2667, 0.8608], ["Sc", 0.9733, 0.2174, 0.7403], ["Sm", 0.4842, 0.1373, 0.9316], ["Sm", 0.8465, 0.8369, 0.6868], ["O", 0.1414, 0.348, 0.7138], ["O", 0.8501, 0.6085, 0.9067], ["O", 0.2042, 0.6639, 0.702], ["O", 0.9979, 0.9999, 0.9028], ["O", 0.2933, 0.6897, 0.9041], ["O", 0.1535, 0.4765, 0.8451], ["O", 0.2688, 0.0378, 0.9072], ["Sm", 0.3732, 0.0087, 0.8088], ["O", 0.841, 0.6823, 0.963], ["O", 0.6703, 0.8341, 0.9618], ["Sm", 0.8182, 0.5909, 0.7502], ["O", 0.5004, 0.9979, 0.6494], ["O", 0.0537, 0.7359, 0.8524], ["O", 0.445, 0.937, 0.8502], ["Sm", 0.6614, 0.0103, 0.6862], ["O", 0.1867, 0.8562, 0.6468], ["Sc", 0.052, 0.7318, 0.8033], ["Sm", 0.3431, 0.0187, 0.6812], ["O", 0.4858, 0.5017, 0.6481], ["O", 0.8271, 0.1695, 0.9618], ["O", 0.1344, 0.9523, 0.8135], ["Sm", 0.3496, 0.3604, 0.7451], ["O", 0.3403, 0.1706, 0.9634], ["Sm", 0.238, 0.7278, 0.7475], ["O", 0.1731, 0.3416, 0.6495], ["O", 0.676, 0.357, 0.6482], ["O", 0.5842, 0.9516, 0.7336], ["Sm", 0.2528, 0.7083, 0.858], ["O", 0.4338, 0.6566, 0.8431], ["O", 0.6581, 0.3245, 0.9623], ["O", 0.8324, 0.3613, 0.8457], ["O", 0.1371, 0.195, 0.8489], ["O", 0.8916, 0.0742, 0.7035], ["O", 0.3374, 0.9599, 0.7308], ["Sm", 0.8309, 0.3945, 0.9289], ["O", 0.1715, 0.8337, 0.9632], ["O", 0.9936, 0.5027, 0.6492], ["O", 0.3281, 0.6495, 0.9645], ["Sm", 0.2351, 0.5256, 0.7988], ["O", 0.2632, 0.7674, 0.8028], ["Sm", 0.5632, 0.1499, 0.7458], ["Sm", 0.2982, 0.5358, 0.6815], ["O", 0.7796, 0.7541, 0.7336], ["O", 0.0106, 0.5029, 0.9614], ["Sm", 0.1828, 0.4861, 0.9303], ["Sm", 0.8614, 0.3537, 0.7941], ["Sm", 0.3644, 0.4276, 0.856], ["O", 0.3408, 0.1801, 0.6492], ["O", 0.9671, 0.3144, 0.9076], ["Sm", 0.1594, 0.0115, 0.8637], ["O", 0.983, 0.0026, 0.6484], ["O", 0.4654, 0.5149, 0.7092], ["O", 0.4992, 0.4988, 0.9632], ["O", 0.3471, 0.1506, 0.7734], ["Sc", 0.5247, 0.3473, 0.804], ["Sm", 0.1516, 0.1619, 0.8004], ["Sm", 0.0451, 0.6921, 0.6783], ["O", 0.6356, 0.3019, 0.8995], ["Sc", 0.1724, 0.9935, 0.7413], ["O", 0.3424, 0.3841, 0.8003], ["Sm", 0.1943, 0.1833, 0.9308], ["Sm", 0.615, 0.1697, 0.8609], ["O", 0.0557, 0.5479, 0.776], ["O", 0.8505, 0.6914, 0.6497], ["O", 0.5913, 0.194, 0.6973], ["O", 0.0012, 0.9994, 0.9611], ["O", 0.3601, 0.6065, 0.7568], ["O", 0.6006, 0.0175, 0.9057]]}, "structure_after_r2scan": {"lattice_angstrom": [[9.228, 5.328, 0.0], [-9.228, 5.328, 0.0], [0.0, 0.0, 44.8]], "sites_fractional": [["Si", 0.9996, 0.4999, 0.6111], ["Si", 0.1707, 0.8377, 0.6098], ["Si", 0.9975, 0.9974, 0.6118], ["Si", 0.1669, 0.3354, 0.6125], ["Si", 0.3314, 0.6684, 0.6113], ["Si", 0.3346, 0.1702, 0.6117], ["Si", 0.4962, 0.4994, 0.6124], ["Si", 0.6654, 0.8332, 0.6034], ["Si", 0.5029, 0.0025, 0.6115], ["Si", 0.6709, 0.3362, 0.6114], ["Si", 0.8375, 0.669, 0.6122], ["Si", 0.8306, 0.1679, 0.6126], ["C", 0.1658, 0.6675, 0.597], ["C", 0.3374, 0.0045, 0.5972], ["C", 0.1651, 0.1668, 0.5984], ["C", 0.3325, 0.5012, 0.5976], ["C", 0.4995, 0.8344, 0.5968], ["C", 0.5019, 0.336, 0.598], ["C", 0.667, 0.666, 0.5983], ["C", 0.8326, 0.0017, 0.5975], ["C", 0.6674, 0.168, 0.5973], ["C", 0.8349, 0.5029, 0.5972], ["C", 0.0009, 0.8347, 0.5971], ["C", 0.9992, 0.3323, 0.5981], ["Si", 0.1658, 0.666, 0.5554], ["Si", 0.3345, 0.0016, 0.5554], ["Si", 0.1666, 0.1666, 0.556], ["Si", 0.3324, 0.4994, 0.5558], ["Si", 0.4993, 0.8335, 0.5544], ["Si", 0.4999, 0.3334, 0.5559], ["Si", 0.6666, 0.6656, 0.5549], ["Si", 0.8336, 0.0011, 0.5547], ["Si", 0.6668, 0.1673, 0.5556], ["Si", 0.8341, 0.5008, 0.5555], ["Si", 0.0004, 0.8333, 0.5554], ["Si", 0.9997, 0.3332, 0.5559], ["C", 0.1667, 0.5, 0.5416], ["C", 0.3333, 0.8333, 0.5416], ["C", 0.1667, 1.0, 0.5416], ["C", 0.3333, 0.3333, 0.5416], ["C", 0.5, 0.6667, 0.5416], ["C", 0.5, 0.1667, 0.5416], ["C", 0.6667, 0.5, 0.5416], ["C", 0.8333, 0.8333, 0.5416], ["C", 0.6667, 1.0, 0.5416], ["C", 0.8333, 0.3333, 0.5416], ["C", 0.0, 0.6667, 0.5416], ["C", 0.0, 0.1667, 0.5416], ["Si", 0.1667, 0.5, 0.4993], ["Si", 0.3333, 0.8333, 0.4993], ["Si", 0.1667, 1.0, 0.4993], ["Si", 0.3333, 0.3333, 0.4993], ["Si", 0.5, 0.6667, 0.4993], ["Si", 0.5, 0.1667, 0.4993], ["Si", 0.6667, 0.5, 0.4993], ["Si", 0.8333, 0.8333, 0.4993], ["Si", 0.6667, 1.0, 0.4993], ["Si", 0.8333, 0.3333, 0.4993], ["Si", 0.0, 0.6667, 0.4993], ["Si", 0.0, 0.1667, 0.4993], ["C", 0.1667, 0.6667, 0.4852], ["C", 0.3333, 0.0, 0.4852], ["C", 0.1667, 0.1667, 0.4852], ["C", 0.3333, 0.5, 0.4852], ["C", 0.5, 0.8333, 0.4852], ["C", 0.5, 0.3333, 0.4852], ["C", 0.6667, 0.6667, 0.4852], ["C", 0.8333, 0.0, 0.4852], ["C", 0.6667, 0.1667, 0.4852], ["C", 0.8333, 0.5, 0.4852], ["C", 0.0, 0.8333, 0.4852], ["C", 0.0, 0.3333, 0.4852], ["Si", 0.1667, 0.6667, 0.4431], ["Si", 0.3333, 0.0, 0.4431], ["Si", 0.1667, 0.1667, 0.4431], ["Si", 0.3333, 0.5, 0.4431], ["Si", 0.5, 0.8333, 0.4431], ["Si", 0.5, 0.3333, 0.4431], ["Si", 0.6667, 0.6667, 0.4431], ["Si", 0.8333, 0.0, 0.4431], ["Si", 0.6667, 0.1667, 0.4431], ["Si", 0.8333, 0.5, 0.4431], ["Si", 0.0, 0.8333, 0.4431], ["Si", 0.0, 0.3333, 0.4431], ["C", 1.0, 0.5, 0.4292], ["C", 0.1667, 0.8333, 0.4292], ["C", 0.0, 0.0, 0.4292], ["C", 0.1667, 0.3333, 0.4292], ["C", 0.3333, 0.6667, 0.4292], ["C", 0.3333, 0.1667, 0.4292], ["C", 0.5, 0.5, 0.4292], ["C", 0.6667, 0.8333, 0.4292], ["C", 0.5, 1.0, 0.4292], ["C", 0.6667, 0.3333, 0.4292], ["C", 0.8333, 0.6667, 0.4292], ["C", 0.8333, 0.1667, 0.4292], ["Si", 1.0, 0.5, 0.3869], ["Si", 0.1667, 0.8333, 0.3869], ["Si", 0.0, 0.0, 0.3869], ["Si", 0.1667, 0.3333, 0.3869], ["Si", 0.3333, 0.6667, 0.3869], ["Si", 0.3333, 0.1667, 0.3869], ["Si", 0.5, 0.5, 0.3869], ["Si", 0.6667, 0.8333, 0.3869], ["Si", 0.5, 1.0, 0.3869], ["Si", 0.6667, 0.3333, 0.3869], ["Si", 0.8333, 0.6667, 0.3869], ["Si", 0.8333, 0.1667, 0.3869], ["C", 0.1667, 0.6667, 0.3728], ["C", 0.3333, 0.0, 0.3728], ["C", 0.1667, 0.1667, 0.3728], ["C", 0.3333, 0.5, 0.3728], ["C", 0.5, 0.8333, 0.3728], ["C", 0.5, 0.3333, 0.3728], ["C", 0.6667, 0.6667, 0.3728], ["C", 0.8333, 0.0, 0.3728], ["C", 0.6667, 0.1667, 0.3728], ["C", 0.8333, 0.5, 0.3728], ["C", 0.0, 0.8333, 0.3728], ["C", 0.0, 0.3333, 0.3728], ["H", 0.1667, 0.6667, 0.3489], ["H", 0.3333, 0.0, 0.3489], ["H", 0.1667, 0.1667, 0.3489], ["H", 0.3333, 0.5, 0.3489], ["H", 0.5, 0.8333, 0.3489], ["H", 0.5, 0.3333, 0.3489], ["H", 0.6667, 0.6667, 0.3489], ["H", 0.8333, 0.0, 0.3489], ["H", 0.6667, 0.1667, 0.3489], ["H", 0.8333, 0.5, 0.3489], ["H", 0.0, 0.8333, 0.3489], ["H", 0.0, 0.3333, 0.3489], ["Si", 0.0029, 0.4996, 0.999], ["Si", 0.1689, 0.8321, 0.9999], ["Si", 0.9993, 0.9979, 0.9998], ["Si", 0.1661, 0.3285, 0.0013], ["Si", 0.3294, 0.6609, 0.0023], ["Si", 0.3339, 0.166, 0.0011], ["Si", 0.4973, 0.5005, 0.0007], ["Si", 0.669, 0.8338, 0.0014], ["Si", 0.4985, 0.9963, 0.0021], ["Si", 0.6637, 0.3323, 0.9998], ["Si", 0.8289, 0.6646, 0.9998], ["Si", 0.8314, 0.1666, 0.9997], ["C", 0.165, 0.6651, 0.0145], ["C", 0.3331, 0.9991, 0.0147], ["C", 0.1656, 0.1624, 0.0145], ["C", 0.3307, 0.4961, 0.0154], ["C", 0.4991, 0.8296, 0.0148], ["C", 0.4996, 0.3339, 0.0142], ["C", 0.6657, 0.6659, 0.0147], ["C", 0.835, 0.0018, 0.0141], ["C", 0.6654, 0.1665, 0.0141], ["C", 0.8335, 0.4986, 0.0127], ["C", 0.9989, 0.831, 0.0132], ["C", 0.9995, 0.3322, 0.0137], ["Si", 0.1658, 0.6661, 0.0563], ["Si", 0.333, 0.9998, 0.0564], ["Si", 0.1662, 0.1655, 0.0564], ["Si", 0.3328, 0.4991, 0.0567], ["Si", 0.4998, 0.8324, 0.0566], ["Si", 0.5001, 0.3335, 0.0562], ["Si", 0.6665, 0.6664, 0.0564], ["Si", 0.834, 0.0007, 0.0561], ["Si", 0.6666, 0.167, 0.0561], ["Si", 0.8336, 0.4997, 0.0556], ["Si", 0.9997, 0.8329, 0.0558], ["Si", 0.9998, 0.3333, 0.0559], ["C", 0.1667, 0.5, 0.0701], ["C", 0.3333, 0.8333, 0.0701], ["C", 0.1667, 1.0, 0.0701], ["C", 0.3333, 0.3333, 0.0701], ["C", 0.5, 0.6667, 0.0701], ["C", 0.5, 0.1667, 0.0701], ["C", 0.6667, 0.5, 0.0701], ["C", 0.8333, 0.8333, 0.0701], ["C", 0.6667, 1.0, 0.0701], ["C", 0.8333, 0.3333, 0.0701], ["C", 0.0, 0.6667, 0.0701], ["C", 0.0, 0.1667, 0.0701], ["Si", 0.1667, 0.5, 0.1124], ["Si", 0.3333, 0.8333, 0.1124], ["Si", 0.1667, 1.0, 0.1124], ["Si", 0.3333, 0.3333, 0.1124], ["Si", 0.5, 0.6667, 0.1124], ["Si", 0.5, 0.1667, 0.1124], ["Si", 0.6667, 0.5, 0.1124], ["Si", 0.8333, 0.8333, 0.1124], ["Si", 0.6667, 1.0, 0.1124], ["Si", 0.8333, 0.3333, 0.1124], ["Si", 0.0, 0.6667, 0.1124], ["Si", 0.0, 0.1667, 0.1124], ["C", 0.1667, 0.6667, 0.1265], ["C", 0.3333, 0.0, 0.1265], ["C", 0.1667, 0.1667, 0.1265], ["C", 0.3333, 0.5, 0.1265], ["C", 0.5, 0.8333, 0.1265], ["C", 0.5, 0.3333, 0.1265], ["C", 0.6667, 0.6667, 0.1265], ["C", 0.8333, 0.0, 0.1265], ["C", 0.6667, 0.1667, 0.1265], ["C", 0.8333, 0.5, 0.1265], ["C", 0.0, 0.8333, 0.1265], ["C", 0.0, 0.3333, 0.1265], ["Si", 0.1667, 0.6667, 0.1686], ["Si", 0.3333, 0.0, 0.1686], ["Si", 0.1667, 0.1667, 0.1686], ["Si", 0.3333, 0.5, 0.1686], ["Si", 0.5, 0.8333, 0.1686], ["Si", 0.5, 0.3333, 0.1686], ["Si", 0.6667, 0.6667, 0.1686], ["Si", 0.8333, 0.0, 0.1686], ["Si", 0.6667, 0.1667, 0.1686], ["Si", 0.8333, 0.5, 0.1686], ["Si", 0.0, 0.8333, 0.1686], ["Si", 0.0, 0.3333, 0.1686], ["C", 1.0, 0.5, 0.1825], ["C", 0.1667, 0.8333, 0.1825], ["C", 0.0, 0.0, 0.1825], ["C", 0.1667, 0.3333, 0.1825], ["C", 0.3333, 0.6667, 0.1825], ["C", 0.3333, 0.1667, 0.1825], ["C", 0.5, 0.5, 0.1825], ["C", 0.6667, 0.8333, 0.1825], ["C", 0.5, 1.0, 0.1825], ["C", 0.6667, 0.3333, 0.1825], ["C", 0.8333, 0.6667, 0.1825], ["C", 0.8333, 0.1667, 0.1825], ["Si", 1.0, 0.5, 0.2248], ["Si", 0.1667, 0.8333, 0.2248], ["Si", 0.0, 0.0, 0.2248], ["Si", 0.1667, 0.3333, 0.2248], ["Si", 0.3333, 0.6667, 0.2248], ["Si", 0.3333, 0.1667, 0.2248], ["Si", 0.5, 0.5, 0.2248], ["Si", 0.6667, 0.8333, 0.2248], ["Si", 0.5, 1.0, 0.2248], ["Si", 0.6667, 0.3333, 0.2248], ["Si", 0.8333, 0.6667, 0.2248], ["Si", 0.8333, 0.1667, 0.2248], ["C", 0.1667, 0.6667, 0.2389], ["C", 0.3333, 0.0, 0.2389], ["C", 0.1667, 0.1667, 0.2389], ["C", 0.3333, 0.5, 0.2389], ["C", 0.5, 0.8333, 0.2389], ["C", 0.5, 0.3333, 0.2389], ["C", 0.6667, 0.6667, 0.2389], ["C", 0.8333, 0.0, 0.2389], ["C", 0.6667, 0.1667, 0.2389], ["C", 0.8333, 0.5, 0.2389], ["C", 0.0, 0.8333, 0.2389], ["C", 0.0, 0.3333, 0.2389], ["H", 0.1667, 0.6667, 0.2628], ["H", 0.3333, 0.0, 0.2628], ["H", 0.1667, 0.1667, 0.2628], ["H", 0.3333, 0.5, 0.2628], ["H", 0.5, 0.8333, 0.2628], ["H", 0.5, 0.3333, 0.2628], ["H", 0.6667, 0.6667, 0.2628], ["H", 0.8333, 0.0, 0.2628], ["H", 0.6667, 0.1667, 0.2628], ["H", 0.8333, 0.5, 0.2628], ["H", 0.0, 0.8333, 0.2628], ["H", 0.0, 0.3333, 0.2628], ["O", 0.8188, 0.5168, 0.7003], ["O", 0.0948, 0.1051, 0.7497], ["O", 0.3354, 0.6833, 0.6467], ["Sm", 0.0069, 0.7927, 0.933], ["Sm", 0.4908, 0.81, 0.9369], ["O", 0.0253, 0.2549, 0.7893], ["O", 0.342, 0.1984, 0.7071], ["O", 0.749, 0.0368, 0.8475], ["O", 0.3933, 0.1548, 0.8389], ["O", 0.5885, 0.4494, 0.8421], ["O", 0.6074, 0.1802, 0.7997], ["O", 0.654, 0.7518, 0.9073], ["O", 0.0638, 0.7699, 0.7583], ["Sm", 0.6286, 0.5338, 0.9278], ["O", 0.8226, 0.2717, 0.7427], ["O", 0.1697, 0.3175, 0.9651], ["O", 0.6081, 0.7753, 0.6889], ["O", 0.0887, 0.9152, 0.6976], ["Sm", 0.588, 0.8237, 0.8648], ["Sm", 0.125, 0.1555, 0.6818], ["O", 0.8368, 0.5384, 0.804], ["Sm", 0.8494, 0.3324, 0.6834], ["Sm", 0.5581, 0.3847, 0.6822], ["O", 0.8222, 0.1603, 0.649], ["O", 0.3423, 0.3859, 0.9074], ["Sm", 0.8275, 0.0047, 0.9298], ["O", 0.4965, 0.9863, 0.9658], ["O", 0.5876, 0.3881, 0.76], ["Sm", 0.8119, 0.5237, 0.8593], ["Sm", 0.5854, 0.7309, 0.7391], ["Sm", 0.9675, 0.2178, 0.8622], ["Sc", 0.9762, 0.2017, 0.7403], ["Sm", 0.4799, 0.1284, 0.9328], ["Sm", 0.8381, 0.8185, 0.6864], ["O", 0.1459, 0.3329, 0.7146], ["O", 0.8722, 0.5765, 0.909], ["O", 0.171, 0.6109, 0.7031], ["O", 0.9941, 0.9727, 0.9014], ["O", 0.3315, 0.6767, 0.9019], ["O", 0.149, 0.4378, 0.8487], ["O", 0.275, 0.0277, 0.9071], ["Sm", 0.3748, 0.9792, 0.8078], ["O", 0.8178, 0.6635, 0.963], ["O", 0.6786, 0.8444, 0.9651], ["Sm", 0.8231, 0.5613, 0.75], ["O", 0.5061, 0.9927, 0.6476], ["O", 0.0462, 0.7129, 0.8526], ["O", 0.4279, 0.9097, 0.8531], ["Sm", 0.6553, 0.9965, 0.6865], ["O", 0.1822, 0.8498, 0.6457], ["Sc", 0.0476, 0.7032, 0.8034], ["Sm", 0.3484, 0.0145, 0.6787], ["O", 0.4922, 0.5005, 0.6485], ["O", 0.8245, 0.1685, 0.9631], ["O", 0.1322, 0.9201, 0.8127], ["Sm", 0.3483, 0.3437, 0.7452], ["O", 0.3376, 0.1667, 0.9645], ["Sm", 0.2393, 0.7043, 0.7469], ["O", 0.1724, 0.3403, 0.6491], ["O", 0.6855, 0.3414, 0.6473], ["O", 0.5859, 0.941, 0.7378], ["Sm", 0.2393, 0.6765, 0.8588], ["O", 0.4262, 0.6277, 0.8392], ["O", 0.6571, 0.3309, 0.9625], ["O", 0.834, 0.3327, 0.8496], ["O", 0.1423, 0.1677, 0.8502], ["O", 0.8863, 0.0639, 0.7033], ["O", 0.3328, 0.9346, 0.7272], ["Sm", 0.8339, 0.3515, 0.9306], ["O", 0.1756, 0.832, 0.9638], ["O", 0.9962, 0.4957, 0.6477], ["O", 0.3207, 0.648, 0.9659], ["Sm", 0.2375, 0.5008, 0.8005], ["O", 0.2559, 0.7337, 0.8049], ["Sm", 0.5559, 0.1403, 0.7455], ["Sm", 0.3203, 0.534, 0.6809], ["O", 0.7952, 0.742, 0.7354], ["O", 0.0114, 0.4968, 0.9618], ["Sm", 0.1983, 0.4794, 0.9314], ["Sm", 0.8579, 0.325, 0.796], ["Sm", 0.363, 0.3959, 0.8573], ["O", 0.3358, 0.1778, 0.6484], ["O", 0.9869, 0.2649, 0.9111], ["Sm", 0.1543, 0.9727, 0.8646], ["O", 0.975, 0.9884, 0.6477], ["O", 0.4845, 0.5092, 0.7116], ["O", 0.4939, 0.5085, 0.9647], ["O", 0.3407, 0.1202, 0.7717], ["Sc", 0.5269, 0.3276, 0.8047], ["Sm", 0.1503, 0.1311, 0.7998], ["Sm", 0.0429, 0.6823, 0.6778], ["O", 0.63, 0.3111, 0.8998], ["Sc", 0.1688, 0.9693, 0.74], ["O", 0.3467, 0.3573, 0.8004], ["Sm", 0.1872, 0.1682, 0.93], ["Sm", 0.6031, 0.1479, 0.8622], ["O", 0.0514, 0.5269, 0.7765], ["O", 0.8421, 0.6763, 0.6485], ["O", 0.6003, 0.1833, 0.6967], ["O", 0.9987, 0.9951, 0.9624], ["O", 0.3611, 0.5816, 0.7573], ["O", 0.6207, 0.0252, 0.9068]]}, "definitions": "The barrier for holes is the channel's valence edge less the insulator's, and that for electrons is the insulator's conduction edge less the channel's. By our own rule, the glass's valence edge passes over one filled level for every 20 anions, which in oxides usually puts it 0.2 to 0.7 eV under the highest, and with nitrogen can put it further. Its conduction edge passes over up to as many empty levels that are spread over fewer than ten atoms.", "notes_on_the_results": {"caveats": ["Half or more of this design's stacks partly crystallised, so its mean barriers aren't those of a wholly amorphous insulator."]}, "run_times": ["r²SCAN and HSE06 on the channel's crystal in our DFT code (8 atoms): 8 s on 16 vCPUs (Intel Xeon).", "melt, quench and vibrations of the glass with PET-MAD, 6 runs (95 atoms): 915 to 1,081 s each on 4 vCPUs (AMD EPYC, Intel Xeon).", "r²SCAN relaxation of the glass in our DFT code, 6 runs (95 atoms): 139 to 504 s each on 16 vCPUs (Intel Xeon).", "levels of the glass in our DFT code, once with HSE06 and twice with dielectric-dependent PBE0, 6 runs (95 atoms): 301 to 598 s each on 16 vCPUs (AMD EPYC, Intel Xeon).", "melt and quench of the insulator on the channel with PET-MAD, 10 runs (270 atoms): 989 to 1,342 s each on 16 vCPUs (AMD EPYC).", "r²SCAN relaxation of the stack in our DFT code, 10 runs (366 atoms): 216 to 418 s each on 16 vCPUs (AMD EPYC, Intel Xeon)."]}